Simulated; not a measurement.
{"formula": "C14H12MnN2O6", "space_group": "P2_1/c", "property": "magnetic ground state among collinear orders", "method": {"name": "r²SCAN+rVV10", "program": "dft", "known_error": "On insulators without a U in our tests, it told rightly whether a magnet has a net moment or is an antiferromagnet in 124 of 135, missed measured ordered moments by 0.4 μB on average, and gave an order to 9 of 22 that really have none. Its competing phases and elements may have used one too. Put on one zero, their energies agreed within 0.13 meV per atom in nine of ten, but about one magnetic run in fifty ended in another state."}, "notes": ["The moments are spins alone, and a site's is that within a sphere whose radius is about 0.4 of its atom's shortest bond.", "Without a U, the gap in r²SCAN+rVV10 of a compound with moments on an open d shell can be several times too narrow."], "caution": "Some of these results are doubtful; see the notes after them.", "structure": {"cell": {"a": 14.626, "b": 6.685, "c": 7.102, "beta": 89.34}, "sites": [["N", "4e", 0.491, 0.0857, 0.9685], ["H", "4e", 0.0322, 0.639, 0.89], ["H", "4e", 0.0779, 0.623, 0.0866], ["H", "4e", 0.2034, 0.6329, 0.3066], ["H", "4e", 0.2608, 0.0048, 0.2912], ["H", "4e", 0.3634, 0.7018, 0.4037], ["H", "4e", 0.4214, 0.0744, 0.3957], ["Mn", "2a", 0, 0, 0], ["C", "4e", 0.1282, 0.2268, 0.7322], ["C", "4e", 0.2232, 0.1857, 0.7919], ["C", "4e", 0.2517, 0.5116, 0.3237], ["C", "4e", 0.2841, 0.1561, 0.317], ["C", "4e", 0.34, 0.5506, 0.3791], ["C", "4e", 0.3727, 0.1943, 0.3738], ["C", "4e", 0.4006, 0.109, 0.9068], ["O", "4e", 0.0688, 0.714, 0.9806], ["O", "4e", 0.0698, 0.083, 0.743], ["O", "4e", 0.1077, 0.1019, 0.1748]], "relaxed_in": "r²SCAN+rVV10", "starting_structure": "a measured one from the Crystallography Open Database"}, "values": {"magnetic_order": "antiferromagnetic", "kind_of_order_is_decided_in_this_method": true, "net_moment_μB_per_formula_unit": 0.0, "site_moments_μB": {"Mn": [4.18, -4.18]}, "list_of_orders": [{"order": "spins opposed in all of the Mn–Mn pairs at 4.88 Å, none at 7.10 Å and all at 14.63 Å", "energy_meV_per_magnetic_atom": -6.9}, {"order": "the ground state's order (spins opposed in all of the Mn–Mn pairs at 4.88 Å, none at 7.10 Å and none at 14.63 Å)", "energy_meV_per_magnetic_atom": -6.8}, {"order": "spins opposed in half of the Mn–Mn pairs at 4.88 Å, all at 7.10 Å and all at 14.63 Å", "energy_meV_per_magnetic_atom": -4.1}, {"order": "spins opposed in half of the Mn–Mn pairs at 4.88 Å, none at 7.10 Å and all at 14.63 Å", "energy_meV_per_magnetic_atom": -4.0}, {"order": "parallel spins", "energy_meV_per_magnetic_atom": 0}]}, "ground_state": {"method": "r²SCAN+rVV10", "program": "dft", "energy_above_hull_meV_per_atom": 212}, "notes_on_the_results": {"notes": ["By their coarse meshes of k-points, the list's energies can be several meV off.", "Spins are opposed in all of the Mn–Mn pairs at 4.88 Å and in none at 6.69 Å. The spins form alternating (001) layers, 3.6 Å apart.", "This is the lowest state found from ten collinear starts. The list's distances and energies, per Mn, are from rougher runs with fewer k-points, on the structure relaxed from parallel spins. With the full k-points, and relaxed only where that promised a gain, this state lies 6.8 meV per Mn below parallel spins. Relaxing this order promised next to no gain, so its structure is the one to which the parallel start relaxed. The order that is lowest in the list has no final run to set against this one, so the pattern of the opposed spins is in doubt. The list leaves out further states, from −3.8 up."]}}